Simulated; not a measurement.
{"fragment": "H2O", "formula": "H2O", "covered_by": "(EtCp)*, 3 in the cell, or 1.9 a nm²", "abbreviations": {"EtCp": "ethylcyclopentadienyl, C7H9"}, "face": "Rh(111)", "about": "Part of a network of reactions for the thermal atomic layer deposition of Rh on itself. The slab was cut from the crystal at rev-vdW-DF2's lattice (a = 3.811 Å), and is 6.6 Å thick, with its lowest 50% of atoms held. In rev-vdW-DF2's tests of this slab with Cl, CO and an adatom, a finer k-mesh than the energies' moved an energy of adsorption by up to 0.01 eV (0.6%), a wider cell (where the site was the same) by 0.04 eV (2.1%), and more held layers by 0.06 eV (3.0%), where the percentages are of those energies' mean size. The clean slab has no moment in rev-vdW-DF2, but r²SCAN+rVV10 has a magnetic state that is 3 meV an atom lower, which isn't used.", "method": "Plane-wave PAW DFT in our DFT code. rev-vdW-DF2 made the structures and vibrations, from starts that learned potentials proposed, and r²SCAN+rVV10, optB88-vdW and RPBE are single points on those structures. optB88-vdW is close kin to rev-vdW-DF2, so their agreement shows little. RPBE has no dispersion, so it binds large fragments too weakly, to the slab and to each other. A star marks what is adsorbed. Energies are electronic, with no zero-point energy unless they say so. PET-MAD ran with D3 dispersion. The slab is Rh100, with its lowest 50 atoms held, in a cell of 1.57 nm² by 25 Å, with a dipole correction. Its k-mesh is 2×2 shifted for structures and 3×3 for energies, which are extrapolated from a Gaussian smearing of 0.2 eV. Each energy had a search for lower electronic states. rev-vdW-DF2's also tested for a magnet, and the other methods have spin only where it found one. In a bond or a structure the slab's atoms are marked (s) and the layer's (l), and z is from the slab's highest atom under the layer alone. Atoms count as bonded within 1.22 times the sum of their covalent radii plus 0.1 Å, and hollows of different stacking aren't told apart. Wavenumbers are with the slab held still, so by the reduced mass the stretch of a bond to one of its atoms is too low, by up to about half where that atom is much the lighter. The layer is held still too, so the stretch of a heavy atom's bond to one of its light atoms can be several times too low. The layer's copies are spectators, and whatever the equation names is added to them. Every structure has that same count, which stay whole on the slab but are arranged anew, and its energy is taken against the layer alone, as its own search arranged it, which needn't be the lowest way. What is added can squeeze the spectators into the rest of a small cell, which can cost more than on a wide face at this coverage. Only a metal atom that is added, bare or in a complex, may bond to spectators, and not if one of its ligands is their like. Any other bond to one counts as another species, and so as another step. Whether such a layer would form, or last at a process's temperature, isn't tested here.", "the_layer_alone_in_rev-vdW-DF2": {"copies_by_their_bonds": {"C to 1 Rh (×5)": 3}}, "known_errors": ["Against 9 binding energies of H, O and small molecules on Ru, Rh and Ir, derived from measurements, the mean absolute error was 0.33 eV (29% of the mean size) in rev-vdW-DF2, 0.49 (43%) in r²SCAN+rVV10, 0.33 (29%) in optB88-vdW and 0.29 (25%) in RPBE. In rev-vdW-DF2, all of them were too strong. RPBE's error is mostly that of NH₃ and two alkanes, which it binds too weakly or not at all. In rev-vdW-DF2, 7 differences between them of over 0.2 eV (0.61 on average) were 25% off, and 100% had the right sign. So rev-vdW-DF2 missed our pass mark (0.2 eV and 25%, with differences under 50% off and 85% right in sign). Trends between faces are barely tested. No measured case had a halogen, a precursor or a large ligand, or was on Mo or a compound.", "That check is of clean faces. Among spectators only two values were checked, water's binding among O on Ru and CO's barrier to burning among O on Rh (with 0.44 of a layer, against the measured 0.5), and the mean absolute error was 0.18 eV (20% of the mean size) in rev-vdW-DF2, 0.33 (37%) in r²SCAN+rVV10, 0.18 (21%) in optB88-vdW and 0.27 (30%) in RPBE. These are too few for a pass.", "A lower arrangement may exist. A fragment that is no step's reactant has seldom had such a start.", "Of 161 random states and tops on covered faces, a search twice as long from another seed found one lower by over 0.1 eV for 29 (18%), by 1.12 eV at most, and only a higher one for 25. It found one for 1 of the 2 that had none.", "In 14 random cases with no spin in the narrower cells, VASP's r²SCAN+rVV10 gave the saddles' heights over their two ends within 0.008 eV of this program's on average (1.0% of their mean size), and 0.04 eV at worst."], "search": "The learned potential PET-MAD relaxed 69 starts, and then 32 changes to the lowest. Another learned potential relaxed the lowest again. DFT relaxed 4 of the proposed structures.", "reaction": "H2O(g) → H2O*", "its_energy_eV": {"covered": {"rev-vdW-DF2": -0.44, "r²SCAN+rVV10": -0.51, "optB88-vdW": -0.49, "RPBE": -0.1, "range": "0.41 eV, 106% of their mean size (0.07 eV without RPBE)", "signs": "agree"}, "clean": {"rev-vdW-DF2": -0.5, "r²SCAN+rVV10": -0.64, "optB88-vdW": -0.51, "RPBE": -0.08}}, "rise_from_the_clean_face_eV": {"rev-vdW-DF2": 0.06, "r²SCAN+rVV10": 0.14, "optB88-vdW": 0.02, "RPBE": -0.02, "range": "0.16 eV, of values near zero (0.12 eV without RPBE)", "signs": "too near zero to tell"}, "in_rev-vdW-DF2": {"bonded": "no bond to the slab", "bonded_on_the_clean_face": "O to 1 Rh", "bonds_to_the_slab_Å": "none, and the nearest contact is 2.54 Å", "own_bonds_Å": {"O1–H2": 0.97, "O1–H3": 0.99}, "bader_charge_e": -0.07, "bader_charges_e": {"O1": -1.12, "H2": 0.53, "H3": 0.52}, "work_function_eV": {"the_layer_alone": 3.77, "with_it": 3.88}, "wavenumbers_cm-1": "41 90 112 184 200 438 1550 3303 3701", "to_the_nearest_spectators_Å": ["O1–H(l) 2.51", "O1–H(l) 2.60", "O1–H(l) 2.65"], "structure_Å": "O1 0.00 0.00 2.96; H2 0.25 0.87 3.32; H3 0.10 0.12 1.98; H(l) 1.88 -1.58 2.42; H(l) -2.38 0.84 2.35; H(l) -0.95 -2.38 2.30"}, "notes": ["Some of the clean face's values are from a cell of another width.", "H2O* is bound differently on the clean face (O to 1 Rh), so the two faces' values are of unlike states."], "run_times": ["a search for a fragment's layers with the learned potential PET-MAD (196 atoms): 5,414 s on 16 vCPUs (AMD EPYC).", "anneals by molecular dynamics, and relaxations with a learned potential, and not DFT (148 atoms): 151 s on one shared H100.", "relaxations with a learned potential, and not DFT, 2 runs (148 to 151 atoms): 1 to 2 s each on one shared H100.", "rev-vdW-DF2 relaxation of a slab in our DFT code, 8 runs (148 to 151 atoms): 274 to 1,705 s each on 16 vCPUs (AMD EPYC, Intel Xeon).", "rev-vdW-DF2 single point on a slab in our DFT code, with a search for lower electronic states, 4 runs (148 to 151 atoms): 108 to 1,848 s each on 16 vCPUs (AMD EPYC, Intel Xeon).", "a search for a fragment's poses with the learned potential PET-MAD (103 atoms): 349 s on 16 vCPUs (Intel Xeon).", "a search for a fragment's poses among spectators with the learned potential PET-MAD (151 atoms): 659 s on 16 vCPUs (AMD EPYC).", "r²SCAN+rVV10 single point on a slab in our DFT code, with a search for lower electronic states, 2 runs (148 to 151 atoms): 562 to 578 s each on 16 vCPUs (AMD EPYC, Intel Xeon).", "optB88-vdW single point on a slab in our DFT code, with a search for lower electronic states, 2 runs (148 to 151 atoms): 114 to 185 s each on 16 vCPUs (AMD EPYC).", "RPBE single point on a slab in our DFT code, with a search for lower electronic states, 2 runs (148 to 151 atoms): 149 to 207 s each on 16 vCPUs (AMD EPYC, Intel Xeon).", "rev-vdW-DF2 force constants of an adsorbate by finite differences in our DFT code (151 atoms): 2,212 s on 16 vCPUs (Intel Xeon)."]}